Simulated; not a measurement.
{"formula": "C12H14N4O5", "space_group": "P-1", "property": "spin–orbit splittings at the band edges", "method": {"name": "r²SCAN with spin–orbit coupling", "program": "dft", "known_error": "In our tests on 11 semiconductors with no atom heavier than tellurium, r²SCAN's split-off energies were typically 5% under the measured ones (in Carrier and Wei, arXiv:cond-mat/0403409), while its gaps are usually too narrow, and its spin splittings have had only one test against measurement (Sakano et al., arXiv:1205.3005)."}, "notes": ["The bands, and so the gap, were made self-consistent with spin–orbit coupling, with no atom moved.", "The crystal has an inversion, which with time reversal keeps every level twofold, so no band's spins are split.", "Coordinates of k are in the reciprocal axes of the conventional cell."], "caution": "The crystal's structure or ground state is in some doubt; see the notes after the results.", "values": {"r²SCAN_gap_without_the_coupling_eV": 2.01, "r²SCAN_gap_with_the_coupling_eV": 2.01, "valence_top_at": "Γ", "conduction_bottom_at": "near k = (−0.46, 0.46, 0.51)", "valence_spin_splitting_meV": 0, "valence_spin_splitting_coefficient_α_eV_Å": 0, "conduction_spin_splitting_meV": 0, "conduction_spin_splitting_coefficient_α_eV_Å": 0}, "structure": {"cell": {"a": 6.549, "b": 6.966, "c": 14.863, "alpha": 96.85, "beta": 98.2, "gamma": 105.76}, "sites": [["C", "2i", 0.1216, 0.0998, 0.1382], ["C", "2i", 0.188, 0.0292, 0.2984], ["C", "2i", 0.1923, 0.1714, 0.2396], ["C", "2i", 0.198, 0.4917, 0.7235], ["C", "2i", 0.1992, 0.5972, 0.6515], ["C", "2i", 0.2618, 0.5948, 0.8158], ["C", "2i", 0.2629, 0.8099, 0.6662], ["C", "2i", 0.2705, 0.9259, 0.5919], ["C", "2i", 0.2889, 0.2836, 0.4216], ["C", "2i", 0.3015, 0.4248, 0.3622], ["C", "2i", 0.325, 0.8076, 0.832], ["C", "2i", 0.3249, 0.9125, 0.7588], ["H", "2i", 0.0903, 0.1884, 0.0147], ["H", "2i", 0.1478, 0.8694, 0.2711], ["H", "2i", 0.1501, 0.3283, 0.7104], ["H", "2i", 0.1477, 0.5162, 0.5814], ["H", "2i", 0.1957, 0.3388, 0.8732], ["H", "2i", 0.2071, 0.3884, 0.1076], ["H", "2i", 0.1973, 0.7427, 0.0897], ["H", "2i", 0.2223, 0.9249, 0.4621], ["H", "2i", 0.2883, 0.5617, 0.9525], ["H", "2i", 0.3229, 0.3263, 0.4959], ["H", "2i", 0.3509, 0.5855, 0.3891], ["H", "2i", 0.3725, 0.8905, 0.902], ["H", "2i", 0.3801, 0.1597, 0.7137], ["H", "2i", 0.4224, 0.7256, 0.1239], ["O", "2i", 0.0398, 0.914, 0.1094], ["O", "2i", 0.2101, 0.8235, 0.5072], ["O", "2i", 0.2931, 0.6614, 0.0775], ["O", "2i", 0.3321, 0.1153, 0.6062], ["O", "2i", 0.3841, 0.1164, 0.7763], ["N", "2i", 0.1474, 0.237, 0.0836], ["N", "2i", 0.2352, 0.086, 0.3894], ["N", "2i", 0.2533, 0.3694, 0.2711], ["N", "2i", 0.2639, 0.4902, 0.8864]], "relaxed_in": "r²SCAN+rVV10", "starting_structure": "a measured one from the Crystallography Open Database"}, "ground_state": {"method": "r²SCAN+rVV10", "program": "dft", "energy_above_hull_meV_per_atom": 176, "magnetic_order": "none"}, "notes_on_the_results": {"notes": ["Without the coupling, neither edge is a threefold level that lies clear of the other bands, so no split-off energy is given.", "The remaining notes are on the crystal's structure and ground state.", "Its volume ends 6% smaller than in the measured structure from which it began. The calculation leaves out thermal and zero-point expansion.", "In our tests on crystals of molecules, so narrow a gap in r²SCAN+rVV10 was typically 25 to 40% narrower than HSE06's, which may itself be too narrow."]}, "run_times": {"this_property": ["r²SCAN single point, 2 runs (70 atoms): 10 s (16 k-points) and 20 s (72 k-points) on 16 vCPUs (AMD EPYC).", "r²SCAN single point with band energies, 2 runs (70 atoms, 16 k-points): 17 s (bands at 71 k-points) and 60 s (bands at 60 k-points) on 16 vCPUs.", "r²SCAN+SOC single point with band energies (70 atoms, 16 k-points, with a search for the band edges over many further k-points): 32 s on 16 vCPUs (AMD EPYC).", "Together these used 37 vCPU-minutes."]}}